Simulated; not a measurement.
{"formula": "HfTiCu4Al2", "space_group": "P4/mmm", "property": "Bader charges", "method": {"name": "r²SCAN, with Bader's analysis of the density", "program": "our DFT code", "known_error": "In our tests on over 100 crystals, our DFT code's and VASP's mean charges of an element differed by 0.01 e in the median, and by about 0.3 e at most, in perchlorates, where our DFT code's match a calculation with all the electrons."}, "notes": ["Sites are numbered by element in the order of the structure's list, and are given only where an element's atoms differ by 0.05 e or more.", "A Bader charge is not an oxidation state: in a salt it's usually smaller, and in an alloy it also counts how the atoms share the space.", "Our own script averages the atoms' charges, and gives any maximum of the density on a bond between two like atoms of a non-metal or metalloid to those atoms.", "Electrons between the atoms, as in an electride, count as an atom's unless the density has a maximum there.", "The values leave out spin–orbit coupling."], "structure": {"cell": {"a": 4.294, "c": 6.075}, "sites": [["Hf", "1a", 0, 0, 0], ["Ti", "1d", 0.5, 0.5, 0.5], ["Cu", "4i", 0, 0.5, 0.2626], ["Al", "1b", 0, 0, 0.5], ["Al", "1c", 0.5, 0.5, 0]], "relaxed_in": "r²SCAN", "starting_structure": "a calculated one from the Open Quantum Materials Database"}, "values": {"mean_charges_e": {"Hf": 1.47, "Ti": 1.35, "Cu": -1.26, "Al": 1.12}, "charges_of_unlike_sites_e": {"Al1": 1.3, "Al2": 0.94}, "mean_basin_volumes_Å3": {"Hf": 13.6, "Ti": 10.2, "Cu": 17.1, "Al": 9.8}}, "ground_state": {"method": "r²SCAN", "program": "our DFT code", "energy_above_hull_meV_per_atom": 14, "magnetic_order": "none"}, "run_times": {"this_property": ["Our DFT code, r²SCAN single point with Bader charges (8 atoms, 768 k-points): 38 s on 4 vCPUs (AMD EPYC)."]}}